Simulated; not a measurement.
{"formula": "Sr2MgSb2", "space_group": "Cmc2_1", "property": "point defect", "of": {"defect": "Ho on Sr's site", "site": ["Sr", "4a", 0, 0.0293, 0]}, "method": {"name": "HSE06 supercell at one k-point, with the atoms held where r²SCAN+rVV10 left them after a search in PBEsol, and corrected for its size, with the 4f electrons of Ho held in the core, as many as Ho³⁺ has", "program": "VASP 6.6.1, with our DFT code for the band gap and the permittivities, and pydefect 0.10.1 for the correction", "known_error": "This sort of defect wasn't checked systematically, but donors' levels deeper than 0.1 eV were 0.3 eV from measured ones on average, and anion vacancies' 0.5 eV; any level at which the 4f shell of Ho gains or loses an electron is missing, and so is any charge that needs one."}, "notes": ["Charges from +1 to −1 were calculated, in a supercell of 50 atoms whose images lie 12.2 Å apart. There, at one mean-value k-point, away from Γ, VASP relaxed twelve defect structures with PBEsol, and then, with r²SCAN+rVV10, the best at each charge that the defect held. A relaxation stops, often at its first step in the second functional, once it is predicted to gain under 4 meV more in the first or 8 meV in the second, and that gain is counted. One that runs out of steps may have up to 50 meV left. The size correction (after Kumagai and Oba) uses a static permittivity of 13.9 to 14.4 by axis. Of two sites it is on the one that is lowest at a charge of +1, by 0.44 eV in PBEsol. Its other charges were started only there, and on another site its levels may differ.", "Only the nearest neighbours are listed, so longer bonds may be left out.", "A shallow level's depth isn't the hybrid's own, since the model takes its mass and permittivity from the study in r²SCAN.", "The remaining notes are on the crystal's structure and ground state.", "Without spin–orbit coupling, a narrow gap in r²SCAN+rVV10 of a compound of Sb, Te, Hg or Tl can be too wide as well as too narrow.", "With spin–orbit coupling a gap in r²SCAN+rVV10 is usually too narrow, so it needn't be nearer the real one than the gap without."], "caution": "Some of these results are doubtful; see the notes after them.", "values": {"host_band_gap_eV": 1.36, "stable_charges": [1, 0], "transition_levels": [{"charges": "+1/0", "above_valence_band_eV": 1.34, "below_conduction_band_eV": 0.02, "kind": "shallow donor"}]}, "structure": {"cell": {"a": 4.766, "b": 17.834, "c": 7.938}, "sites": [["Sr", "4a", 0, 0.0293, 0], ["Sr", "4a", 0, 0.2027, 0.3264], ["Mg", "4a", 0, 0.4051, 0.1545], ["Sb", "4a", 0, 0.1713, 0.7423], ["Sb", "4a", 0, 0.4364, 0.7891]], "relaxed_in": "r²SCAN+rVV10", "starting_structure": "a calculated one, made by putting other elements into a structure from the Materials Project or the Crystallography Open Database and relaxing it with the learned potential PET-OMat"}, "ground_state": {"method": "r²SCAN+rVV10", "program": "our DFT code", "energy_above_hull_meV_per_atom": 0, "magnetic_order": "none"}, "notes_on_the_results": {"notes": ["VASP then ran HSE06 on two of the defect's structures and on the perfect cell, with the atoms held. Those are the states that were stable in r²SCAN or might become so, and the hybrid hasn't tested any other charge. The valence-band top is the perfect cell's highest level, moved by r²SCAN's step from its k-point to the true top, and the gap of 1.4 eV is HSE06's by our DFT code. These values leave out spin–orbit coupling, which narrows the ground state's gap by 0.16 eV.", "As the Fermi level rises through the gap, the defect's charge goes from +1 to 0. (+1/0) is shallow: no deeper state of its electron was found, and a hydrogen-like model with a calculated band mass of 0.31 free-electron masses binds it by roughly 0.021 eV. No negative state was found to be stable in the gap.", "Counting from the valence-band top, the study from r²SCAN+rVV10's energies, in the same gap, has (+1/0) shallow, about 0.021 eV from the conduction-band bottom by a hydrogen-like model.", "At a charge of +1, it has 5 Sb at 3.05 to 3.24 Å and 4 Mg at 3.43 to 3.81 Å, where Sr had 5 Sb at 3.26 to 3.36 Å and 4 Mg at 3.48 to 3.82 Å.", "The 4f electrons of Ho are held in the core, so any band edge, level or trapping that they would bring is left out. At a charge of −1 the extra electrons spread widely from each of the search's usual starting structures that settled in PBEsol, whose conduction band lies too low. So four distorted starting structures were relaxed again at a k-point where that band lies 0.12 eV higher. None gave a settled structure with those electrons localised in the gap. A DX centre isn't ruled out."]}, "run_times": {"this_property": ["Our DFT code, r²SCAN single point, 2 runs (10 atoms): 13 s (36 k-points) and 25 s (144 k-points) on 4 vCPUs (AMD EPYC).", "Our DFT code, r²SCAN single point with band energies, 3 runs (10 atoms, 36 k-points): from 17 s (bands at 11 k-points) to 43 s (bands at 62 k-points) on 4 vCPUs (AMD EPYC), summing to 80 s.", "Our DFT code, HSE06 single point with band energies (10 atoms, 48 k-points, bands at 2 k-points): 97 s on 16 vCPUs (Intel Xeon).", "Our DFT code, r²SCAN single point with band energies (10 atoms, 72 k-points, bands at 4 k-points): 14 s on 4 vCPUs (Intel Xeon).", "Our DFT code, r²SCAN DFPT Γ-point phonons, permittivity and Born charges with their ground state (10 atoms, 80 k-points, 270-point k-mesh for the density and further k-points of its own for the field's response): 3.3 min on 16 vCPUs (Intel Xeon).", "pydefect, finite-size charge corrections, 15 runs: 2 to 4 s each on 4 vCPUs (Intel Xeon), summing to 51 s.", "Its runs, timed or not, include those on the perfect crystal, and the semilocal search for the defect's structures."]}}